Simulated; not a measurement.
{"formula": "Bi2Te3", "space_group": "R-3m", "property": "the optical frequencies, with the atoms that move in each", "method": {"name": "lattice dynamics at Γ, starting from the crystal as relaxed in r²SCANh", "program": "our DFT code", "run_in": "r²SCANh", "as_run": ["Our DFT code calculated the vibrations at Γ by perturbation theory in r²SCANh, for the relaxed crystal. The force constants come from a coarser k-mesh than usual, and are corrected by the change that r²SCAN shows between the two."], "in_general": "The harmonic frequencies at the zone centre of the primitive cell are calculated in the ground state's own method and magnetic order, for a metal or an insulator. They leave out the longitudinal shift, anharmonicity and the rest of the zone, so they can't show that a crystal is stable. Against 15 or more crystals' measurements, r²SCAN's and HSE06's highest frequency was typically 2 or 3% off, more if soft. Our DFT code gives the force constants, or VASP the forces on displaced atoms, from which our own scripts take them. The scripts impose the crystal's symmetry and the acoustic sum rule, and find the modes."}, "notes": ["Our DFT code calculated the vibrations at Γ by perturbation theory in r²SCANh, for the relaxed crystal. The force constants come from a coarser k-mesh than usual, and are corrected by the change that r²SCAN shows between the two."], "structure": {"cell": {"a": 4.4, "c": 32.513}, "sites": [["Bi", "6c", 0, 0, 0.3963], ["Te", "3a", 0, 0, 0], ["Te", "6c", 0, 0, 0.2181]], "relaxed_in": "r²SCANh", "starting_structure": "a measured one from the Crystallography Open Database"}, "values": {"lowest_optical_vibration_at_Γ_in_cm⁻¹": 37, "highest_vibration_at_Γ_without_the_longitudinal_shift_in_cm⁻¹": 148}, "notes_on_the_results": {"notes": ["Optical vibrations at Γ in cm⁻¹, each with the element that has the largest share of its kinetic energy: 37 (×2, 72% Bi), 58 (×2, 56% Te), 59 (53% Bi), 104 (×2, 96% Te), 108 (×2, 72% Te), 112 (97% Te), 139 (56% Te), 148 (53% Te). In a polar crystal these are the transverse frequencies.", "Each element's frequency in cm⁻¹, if one of its atoms moved in every primitive cell, all in step, with the other atoms held, as a root mean square over sites and directions: Bi 74 and Te 93. The root mean square of all the frequencies at Γ, with the three acoustic ones as zero, is 86 cm⁻¹."]}, "run_times": {"this_calculation": ["Our DFT code, r²SCANh DFPT Γ-point phonons with their ground state (5 atoms, 100 k-points): 23 min on 32 vCPUs (Intel Xeon).", "Our DFT code, r²SCAN DFPT Γ-point phonons with their ground state, 2 runs (5 atoms): 74 s (100 k-points) and 3.9 min (144 k-points) on 16 vCPUs (Intel Xeon).", "Together these used 14 vCPU-hours."]}}